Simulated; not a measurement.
{"formula": "W11MoO36", "space_group": "Pmmm", "property": "surface energy and band edges", "of": {"face": "(0 0 1)", "terminations": ["half a plane of O, with MoO at 1.37 Å beneath it as cut", "half a plane of O, with O at 1.37 Å, W2O2 at 1.82 Å, O at 2.28 Å, 2 O at 3.65 Å, WO at 5.02 Å, 2 O at 6.39 Å, O at 7.76 Å, W2O2 at 8.22 Å, O at 8.67 Å, 2 O at 10.04 Å, WO at 11.41 Å, 2 O at 12.78 Å, O at 14.15 Å, W2O2 at 14.61 Å, O at 15.07 Å, 2 O at 16.44 Å and WO at 17.81 Å beneath it as cut"]}, "method": {"name": "r²SCAN on a slab, with HSE06 for the band edges that are marked so", "program": "dft", "known_error": "In our tests on ten faces, ionisation energies were on average 0.4 eV off in HSE06 and 0.8 in r²SCAN, and up to 1.1 and 1.7 too low (MgO), and seven faces' affinities 0.3 and 0.4 eV off on average, and up to 0.9 and 1.2; the surface energy is untested."}, "notes": ["The band edges are the crystal's own, and leave out the face's states in the gap, which either side may hold.", "The cut leaves half of one plane on each side, and a face that ends in a whole plane can have very different values.", "The cut breaks 3.6 Mo–O (1.90 Å) and 3.6 W–O (1.90 Å) bonds per nm², for the two new faces together.", "The slab's two sides differ, so its energy and stress are their means, and any pair of numbers is in the order of the terminations.", "The slab is bare and stoichiometric. A learned potential (PET-OMat) chose its cut and starting positions, from which r²SCAN relaxed it, with its middle held. A reconstruction may have been missed.", "The values leave out spin–orbit coupling."], "caution": "Some of these results are doubtful; see the notes after them.", "values": {"mean_surface_energy_J_per_m2": null, "ionisation_energy_eV": [8.13, 7.69], "electron_affinity_eV": [7.29, 6.85], "ionisation_energy_hse06_eV": [8.87, 8.42], "electron_affinity_hse06_eV": [7.27, 6.83], "empty_surface_states_below_conduction_bottom_eV": 0.15, "mean_tensile_surface_stress_averaged_over_directions_N_per_m": 2.0, "outer_atoms_move_out_from_slab_middle_A": [{"O": 0.05}, {"O": 0.36}]}, "structure": {"cell": {"a": 3.796, "b": 7.382, "c": 25.565}, "sites": [["W", "1a", 0, 0, 0], ["W", "2r", 0, 0.5, 0.2501], ["W", "4u", 0, 0.2501, 0.3751], ["W", "4u", 0, 0.25, 0.125], ["Mo", "1c", 0, 0, 0.5], ["O", "1b", 0.5, 0, 0], ["O", "1d", 0.5, 0, 0.5], ["O", "2q", 0, 0, 0.1429], ["O", "2q", 0, 0, 0.3572], ["O", "2r", 0, 0.5, 0.1071], ["O", "2r", 0, 0.5, 0.3931], ["O", "2t", 0.5, 0.5, 0.2501], ["O", "4u", 0, 0.1779, 0.4464], ["O", "4u", 0, 0.1787, 0.0536], ["O", "4u", 0, 0.3214, 0.1965], ["O", "4u", 0, 0.3212, 0.3036], ["O", "4v", 0.5, 0.2501, 0.3752], ["O", "4v", 0.5, 0.25, 0.125]], "relaxed_in": "r²SCAN", "starting_structure": "a calculated one from the Materials Project", "slab": {"atoms": 192, "thickness_A": 51.1, "surface_cell": {"a": 7.38, "b": 7.59, "gamma": 90.0}}}, "ground_state": {"method": "r²SCAN", "program": "dft", "energy_above_hull_meV_per_atom": 53, "magnetic_order": "none"}, "notes_on_the_results": {"notes": ["Relaxed in a learned potential, the crystal would itself distort in this face's cell. That may have lowered the surface energy by up to 0.05 J/m², so it isn't given as a value. The slab's free planes may have distorted too, so its other values are less sure.", "The surface energy isn't converged with thickness: a thinner slab gives 0.44 J/m².", "The face is weakly bound and r²SCAN lacks long-range dispersion forces, so its surface energy may be too low.", "The surface stress isn't converged with thickness: a thinner slab gives 0.5 N/m.", "The remaining notes are on the crystal's structure and ground state.", "At its size, the gap in r²SCAN is typically 20 to 40% too narrow, by our tests, and can be under half the real one."]}, "run_times": {"this_property": ["The learned potential PET-OMat, first guess at the structure, which DFT may not use (48 atoms): 11 s on 4 vCPUs (Intel Xeon).", "The learned potential PET-OMat, screening and relaxations of candidate slabs, 6 runs: from 7 s (at most 128 atoms) to 20 min (at most 200 atoms, 9 faces) on 16 vCPUs (AMD EPYC), summing to 46 min.", "r²SCAN single point, 15 runs: from 30 s (96 atoms, 16 k-points, cell with vacuum) to 11 min (48 atoms, 540 k-points) on 16 vCPUs, summing to 46 min.", "r²SCAN single point (240 atoms, 30 k-points, cell with vacuum): 19 min on 32 vCPUs (Intel Xeon).", "r²SCAN relaxation in a fixed cell, 5 runs (cell with vacuum): from 51 s (96 atoms, 6 k-points, 8 steps) to 20 min (144 atoms, 20 k-points, 17 steps) on 16 vCPUs, summing to 29 min.", "r²SCAN single point with band energies, 4 runs: from 7 s (48 atoms, 30 k-points, bands at 1 k-point) to 3.4 min (144 atoms, 30 k-points, bands at 15 k-points, cell with vacuum) on 16 vCPUs (AMD EPYC), summing to 6.7 min.", "HSE06 single point with band energies (48 atoms, 18 k-points, bands at 5 k-points): 55 s on 32 vCPUs (AMD EPYC).", "HSE06 single point (96 atoms, 9 k-points, cell with vacuum): 8.2 min on 16 vCPUs (Intel Xeon).", "Together these used 47 vCPU-hours.", "These runs were for 4 cuts of its faces together."]}}